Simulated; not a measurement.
{"formula": "K2Ga2As2O", "space_group": "C2/m", "property": "Bader charges", "method": {"name": "r²SCAN, with Bader's analysis of the density", "program": "our DFT code", "known_error": "In our tests on over 100 crystals, our DFT code's and VASP's mean charges of an element differed by 0.01 e in the median, and by about 0.3 e at most, in perchlorates, where our DFT code's match a calculation with all the electrons."}, "notes": ["A Bader charge is not an oxidation state: in a salt it's usually smaller, and in an alloy it also counts how the atoms share the space.", "Our own script averages the atoms' charges, and gives any maximum of the density on a bond between two like atoms of a non-metal or metalloid to those atoms.", "The remaining notes are on the crystal's structure and ground state.", "The gap in r²SCAN is typically 20 to 30% too narrow, by our tests."], "structure": {"cell": {"a": 12.035, "b": 3.997, "c": 7.67, "beta": 120.58}, "sites": [["K", "4i", 0.4469, 0, 0.691], ["Ga", "4i", 0.1721, 0, 0.0616], ["As", "4i", 0.1988, 0, 0.7514], ["O", "2a", 0, 0, 0]], "relaxed_in": "r²SCAN", "starting_structure": "a calculated one from the Alexandria database"}, "values": {"mean_charges_e": {"K": 0.8, "Ga": 0.98, "As": -1.09, "O": -1.37}, "mean_basin_volumes_Å3": {"K": 20.7, "Ga": 14.7, "As": 35.5, "O": 16.9}}, "ground_state": {"method": "r²SCAN", "program": "our DFT code", "energy_above_hull_meV_per_atom": 6, "magnetic_order": "none"}, "run_times": {"this_property": ["Our DFT code, r²SCAN single point with Bader charges (7 atoms, 240 k-points): 23 s on 4 vCPUs (Intel Xeon)."]}}